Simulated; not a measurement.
{"material": "amorphous As₃₉Se₅₂Te₉", "nominal_atomic_percent": {"As": 39.0, "Se": 52.0, "Te": 9.0}, "how_its_cells_were_made": "A learned potential (a NEP) cooled 6 melts of about 100 atoms (starting temperature 1200 K) at 0.7 K/ps, under 0.3 GPa, and another, PET-MAD, annealed them. VASP, in r²SCAN+rVV10 without spin, then relaxed each glass's atoms and volume at 0 K. The melts were cooled under a load, which was chosen to bring six trial glasses near their measured densities. So fast a quench leaves more disorder than a real glass has, and the composition may really crystallise or unmix.", "cell": "Number 2 of 6. One cell's values scatter about the glass's.", "atoms_in_the_cell": {"As": 40, "Se": 53, "Te": 9}, "structure": {"method": "A learned potential's quench, last relaxed in r²SCAN+rVV10 by our DFT code.", "cubic_cell_side_angstrom": 14.385, "positions_angstrom": {"As": [[5.94, 7.01, 3.02], [1.17, 6.12, 1.47], [7.66, 13.8, 6.86], [2.17, 9.61, 14.23], [8.74, 9.17, 0.06], [9.81, 6.69, 12.56], [12.91, 0.65, 14.22], [14.03, 2.09, 7.25], [5.22, 4.86, 14.01], [6.87, 12.09, 11.38], [5.2, 0.13, 9.14], [13.02, 8.83, 0.44], [0.02, 6.61, 7.69], [9.46, 3.39, 3.94], [8.34, 4.35, 7.75], [5.15, 3.42, 6.92], [9.87, 1.81, 0.48], [12.63, 4.33, 4.77], [3.47, 11.73, 10.01], [12.81, 0.13, 6.18], [10.39, 6.54, 5.56], [3.67, 3.04, 1.59], [9.22, 10.28, 9.83], [11.99, 7.36, 9.78], [9.3, 8.27, 7.01], [4.87, 12.06, 5.87], [12.42, 9.37, 5.04], [7.35, 10.21, 3.82], [1.89, 3.13, 4.83], [1.34, 13.3, 12.38], [3.09, 7.15, 4.48], [4.46, 7.43, 11.66], [10.12, 12.13, 13.55], [3.91, 2.12, 12.35], [12.95, 13.6, 9.31], [8.31, 13.39, 2.9], [13.49, 11.86, 2.57], [7.35, 1.69, 0.51], [11.31, 1.63, 11.24], [10.33, 3.86, 10.64]], "Se": [[10.9, 2.94, 5.84], [9.53, 0.84, 12.66], [4.55, 5.27, 4.22], [9.26, 13.94, 5.06], [9.3, 4.35, 12.76], [5.56, 0.05, 5.85], [4.23, 1.15, 0.2], [11.52, 9.33, 7.3], [4.94, 0.05, 11.6], [2.11, 10.42, 4.76], [6.89, 0.94, 2.74], [0.1, 9.37, 13.0], [0.65, 0.99, 0.91], [9.79, 7.05, 0.57], [8.45, 5.53, 4.61], [3.91, 9.63, 12.52], [14.12, 1.4, 9.51], [6.13, 5.38, 7.95], [6.92, 11.44, 6.96], [1.17, 11.55, 10.73], [14.05, 12.81, 7.34], [3.1, 13.51, 8.46], [8.79, 12.72, 10.11], [12.94, 2.57, 12.76], [5.42, 11.62, 3.53], [1.9, 1.5, 6.6], [11.37, 4.25, 2.7], [12.19, 6.49, 12.05], [4.79, 2.46, 9.14], [9.01, 7.18, 9.1], [12.53, 5.33, 8.52], [5.85, 3.54, 12.14], [13.39, 13.01, 12.96], [11.79, 11.56, 4.27], [14.32, 9.6, 2.34], [10.68, 8.22, 3.85], [2.11, 5.38, 8.2], [0.88, 6.36, 3.82], [3.84, 8.05, 2.36], [10.36, 14.24, 1.83], [6.15, 6.95, 13.36], [3.1, 1.57, 3.41], [8.51, 2.75, 9.57], [10.21, 10.73, 1.16], [0.02, 8.02, 9.62], [14.11, 2.66, 3.84], [7.34, 2.56, 6.34], [7.7, 12.18, 13.66], [11.16, 0.09, 7.95], [13.29, 6.43, 0.95], [7.07, 9.73, 10.78], [6.44, 8.3, 5.02], [6.82, 9.38, 1.58]], "Te": [[10.86, 10.1, 11.88], [1.21, 9.68, 7.07], [1.83, 4.33, 10.47], [7.03, 4.11, 1.44], [1.15, 12.67, 4.08], [3.54, 9.58, 8.47], [2.56, 12.19, 0.08], [1.22, 3.43, 0.29], [2.19, 6.26, 12.39]]}}, "density": {"method": "The volume that VASP's r²SCAN+rVV10 gave after the learned potential's quench.", "known_error": "It was about 4% under the measured density in 32 chalcogenide glasses and films.", "g_per_cm3": 4.65}, "thermal_conductivity": {"method": "Calculated by the harmonic theory of Allen and Feldman, in r²SCAN+rVV10 without spin, by our plane-wave PAW DFT code. That relaxed the cell's atoms again at its volume, to 0.003 eV/Å, and found its force constants by perturbation theory, at 300 eV and Γ. They were interpolated to 4×4×4 wavevectors, with the long-ranged forces of the Born charges. A mode's diffusivity sums its couplings to the others by the heat flux, and we gave that sum's delta function a Gaussian's standard deviation of 0.36 meV, which is four spacings of the lower half of the modes. The modes have Bose–Einstein statistics, and the structure is frozen at every temperature. Anharmonicity, the long free paths of sound waves, any electrons' heat and a film's interfaces are left out.", "known_error": "It usually reads low, and it failed its check on changes. For about 35 chalcogenide glasses and films at room temperature, it gave a median of about 0.75 of the measured value, and 0.6 to 1.15 for eight in ten. Most bulk selenides read about 0.7, as did Ge₂Sb₂Te₅, the best-measured film, while one laboratory's films and two Te-rich glasses mostly read high. It followed the changes among bulk Ge–Ga–Se glasses, but among like tellurides it did worse than assuming none. Other temperatures are unchecked, and many such glasses soften or crystallise below 600 K.", "at_300_k_w_per_m_k": 0.144, "along_x_y_and_z_at_300_k_w_per_m_k": [0.137, 0.145, 0.149], "by_temperature_w_per_m_k": {"100 K": 0.129, "150 K": 0.137, "200 K": 0.141, "250 K": 0.143, "300 K": 0.144, "400 K": 0.145, "500 K": 0.146, "600 K": 0.146}}, "dielectric_response": {"method": "Perturbation theory in r²SCAN+rVV10 by our DFT code, on one shifted k-point, with the ions' part from the harmonic modes at Γ. One soft mode can dominate that part in a cell.", "known_error": "These weren't checked against measurements, and defect levels in a quenched cell's gap can inflate them. In 99 chalcogenide cells the electronic constant was a median 6% above that of a method in VASP, and the static one 9%. In this cell, the program warned that the k-points may be too few for this response.", "electronic_dielectric_constant": 10.0, "static_dielectric_constant": 15.4, "mean_born_charges_e": {"As": 1.78, "Se": -1.28, "Te": -0.36}}, "run_times": ["r²SCAN+rVV10 relaxation, perturbation theory with a field and Allen–Feldman sums in our DFT code (102 atoms): 1,165 s on 16 vCPUs (AMD EPYC)."]}